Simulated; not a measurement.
{"material": "amorphous La₀.₈P₀.₂O₁.₇ on 4H-SiC", "family": "amorphous insulators on GaN and silicon carbide", "design": {"channel": "4H-SiC", "host": "La", "guest": "P", "share": 0.2, "nitrogen": 0}, "what": "one cell of amorphous La₀.₈P₀.₂O₁.₇", "formula": "La29O61P7", "method": "Quenched from the melt with the learned potential PET-MAD, which also gave the vibrations, and relaxed with its cell in r²SCAN (our DFT code). The gap with vibrations is from one snapshot, so its difference from the gap at rest is noisy. A gap is at Γ. It passes over one filled level for every 20 anions, and up to as many empty ones that are spread over fewer than ten atoms. The optical permittivity is from r²SCAN in VASP.", "check_against_measurements": {"summary": "Barriers for holes were compared with 18 photoemission values from three groups, mostly of simple oxides on GaN. A change of insulator within one group's values was 0.63 eV off, against 1.03 eV for predicting no change, but among the metal oxides alone it was hardly better than predicting no change. Barriers for electrons failed the same check (1.6 eV off, no better than no change), and oxynitrides, the interface's own dipole and the other properties are unchecked.", "properties": {"barrier for holes": {"bar": "missed, with an error in a change of 0.63 eV, where 0.5 was allowed and predicting no change gives 1.03", "least_change_taken_as_resolved": "0.65 eV"}}, "failed": {"barrier for electrons": "an error in a change of 1.63 eV, against a bar of 0.50 and 1.60 for predicting no change"}}, "known_limit": "Against 12 measured cases on GaN and SiC, ten of this method's conduction edges were within about 0.8 eV, as often high as low. MgO's was about 3 eV too low, and that of an oxide of Al and Ti 1.5 eV too high. So a change in the barrier for electrons between insulators was no better than predicting none.", "caveats": ["By our own rule, a cell is partly crystallised if its cations' strongest Bragg peak is over half a perfect crystal's. Glassy ones have 0.15 to 0.4 of it, and some lie between.", "The hybrid's gaps of these glasses can miss those of real films by about 2 eV either way. Silica's is 9.9 eV against a measured 8.9 (Afanas'ev and Stesmans, 2000), and MgO's barriers on GaN are 2.3 eV for holes and 0.1 for electrons, against a measured 1.2 and 2.8 (Supardan and colleagues, 2019)."], "quench_ps": 14.4, "partly_crystallised": false, "density_g_cm3": 5.385, "optical_permittivity_zz": 3.654, "gap_ev": {"r2scan": 4.131, "hse06": 5.178, "dielectric_dependent_pbe0": 6.125, "dielectric_dependent_pbe0_with_vibrations": 5.904}, "cations": {"La": {"anions_around": 6.655, "median_bond_angstrom": 2.489}, "P": {"anions_around": 4.0, "median_bond_angstrom": 1.546}}, "largest_force_left_ev_angstrom": 0.042, "structure_from_learned_potential": {"lattice_angstrom": [[11.677, 0.0, 0.0], [0.0, 11.677, 0.0], [0.0, 0.0, 11.677]], "sites_fractional": [["O", 0.7275, 0.9422, 0.5375], ["La", 0.9068, 0.0205, 0.4444], ["O", 0.8259, 0.8875, 0.2683], ["O", 0.5214, 0.6133, 0.7466], ["La", 0.2999, 0.8571, 0.3454], ["O", 0.9965, 0.2028, 0.5082], ["O", 0.8349, 0.5869, 0.7125], ["P", 0.4139, 0.0514, 0.6796], ["O", 0.9633, 0.3366, 0.1546], ["O", 0.6214, 0.3017, 0.9288], ["O", 0.6615, 0.736, 0.5565], ["O", 0.1193, 0.95, 0.3985], ["O", 0.4579, 0.8331, 0.8119], ["O", 0.9872, 0.4452, 0.7633], ["La", 0.8037, 0.7136, 0.8938], ["La", 0.0527, 0.3385, 0.9739], ["O", 0.9221, 0.701, 0.3283], ["O", 0.7083, 0.3241, 0.1948], ["La", 0.4848, 0.6742, 0.9377], ["P", 0.449, 0.0435, 0.1269], ["O", 0.0237, 0.9949, 0.6302], ["O", 0.6814, 0.5579, 0.9398], ["La", 0.087, 0.8161, 0.6288], ["La", 0.9382, 0.524, 0.1999], ["La", 0.0921, 0.7467, 0.9798], ["O", 0.5202, 0.9855, 0.6349], ["O", 0.7237, 0.1121, 0.9582], ["O", 0.5462, 0.0444, 0.217], ["O", 0.2343, 0.3256, 0.7668], ["O", 0.0141, 0.6603, 0.796], ["O", 0.7407, 0.2128, 0.7686], ["O", 0.7407, 0.1361, 0.4032], ["La", 0.0135, 0.0173, 0.8682], ["La", 0.834, 0.1799, 0.1422], ["O", 0.9002, 0.4336, 0.3892], ["P", 0.9669, 0.5661, 0.7183], ["La", 0.6439, 0.4607, 0.7641], ["O", 0.29, 0.7097, 0.9966], ["O", 0.6788, 0.5371, 0.3517], ["La", 0.8997, 0.2897, 0.648], ["P", 0.7294, 0.2314, 0.8991], ["O", 0.4326, 0.447, 0.2312], ["O", 0.4052, 0.558, 0.5136], ["O", 0.8351, 0.72, 0.1347], ["O", 0.4438, 0.083, 0.8058], ["La", 0.3992, 0.3629, 0.5784], ["P", 0.9032, 0.7874, 0.2293], ["O", 0.3659, 0.0227, 0.4231], ["O", 0.3386, 0.987, 0.171], ["O", 0.7373, 0.8412, 0.7288], ["La", 0.562, 0.0368, 0.4313], ["La", 0.2075, 0.5652, 0.4437], ["La", 0.2679, 0.5338, 0.1214], ["O", 0.0011, 0.1322, 0.033], ["O", 0.1463, 0.9416, 0.012], ["P", 0.1714, 0.2076, 0.7483], ["O", 0.3001, 0.6584, 0.2947], ["La", 0.8171, 0.5865, 0.4856], ["La", 0.4989, 0.6151, 0.3396], ["O", 0.039, 0.2239, 0.7883], ["La", 0.3868, 0.298, 0.913], ["O", 0.9214, 0.859, 0.9277], ["La", 0.1106, 0.0339, 0.1811], ["La", 0.1963, 0.0948, 0.5106], ["O", 0.4816, 0.361, 0.7493], ["La", 0.3694, 0.2674, 0.2811], ["La", 0.6977, 0.3303, 0.3929], ["O", 0.4241, 0.1674, 0.0896], ["La", 0.6331, 0.8353, 0.1685], ["La", 0.3033, 0.9362, 0.8968], ["La", 0.0546, 0.3049, 0.3424], ["O", 0.4356, 0.4773, 0.9867], ["O", 0.2335, 0.3489, 0.048], ["O", 0.213, 0.1308, 0.8542], ["O", 0.8337, 0.2971, 0.9441], ["La", 0.4498, 0.7444, 0.6296], ["O", 0.1205, 0.4967, 0.2773], ["O", 0.5141, 0.8261, 0.343], ["La", 0.6151, 0.9651, 0.8442], ["O", 0.6529, 0.8156, 0.9652], ["O", 0.9581, 0.1193, 0.2791], ["O", 0.0189, 0.8257, 0.1816], ["O", 0.3904, 0.159, 0.611], ["La", 0.6035, 0.4584, 0.0983], ["O", 0.1987, 0.1745, 0.2981], ["O", 0.3081, 0.9738, 0.6737], ["O", 0.5518, 0.6641, 0.1415], ["O", 0.4925, 0.9681, 0.0269], ["O", 0.8706, 0.7884, 0.5651], ["O", 0.7444, 0.4048, 0.5858], ["O", 0.0595, 0.5478, 0.0415], ["P", 0.7486, 0.8275, 0.5972], ["O", 0.0186, 0.5808, 0.5965], ["O", 0.1476, 0.854, 0.8066], ["O", 0.2427, 0.3568, 0.4516], ["O", 0.5072, 0.2648, 0.4239], ["O", 0.2566, 0.7548, 0.53]]}, "structure_after_r2scan": {"lattice_angstrom": [[11.36, -0.252, 0.155], [-0.252, 11.716, -0.143], [0.155, -0.143, 12.106]], "sites_fractional": [["O", 0.733, 0.9661, 0.5323], ["La", 0.9107, 0.0175, 0.4211], ["O", 0.848, 0.863, 0.2784], ["O", 0.5492, 0.6326, 0.7593], ["La", 0.2641, 0.8512, 0.3406], ["O", 0.9922, 0.183, 0.5107], ["O", 0.8421, 0.5351, 0.6825], ["P", 0.421, 0.0443, 0.6623], ["O", 0.9718, 0.324, 0.1717], ["O", 0.61, 0.2921, 0.9365], ["O", 0.6768, 0.7574, 0.5767], ["O", 0.1092, 0.9505, 0.4614], ["O", 0.4339, 0.83, 0.8136], ["O", 0.0345, 0.4443, 0.7155], ["La", 0.7704, 0.7057, 0.8444], ["La", 0.0491, 0.3272, 0.9888], ["O", 0.9638, 0.6967, 0.3425], ["O", 0.7373, 0.3651, 0.2029], ["La", 0.469, 0.681, 0.9442], ["P", 0.4408, 0.0395, 0.1143], ["O", 0.0969, 0.0356, 0.7465], ["O", 0.6901, 0.558, 0.9354], ["La", 0.1098, 0.8335, 0.6242], ["La", 0.9311, 0.5128, 0.2053], ["La", 0.0777, 0.7257, 0.9713], ["O", 0.5196, 0.9614, 0.6328], ["O", 0.7369, 0.1167, 0.9293], ["O", 0.5566, 0.0201, 0.1744], ["O", 0.1922, 0.2227, 0.6712], ["O", 0.9787, 0.6298, 0.8129], ["O", 0.7529, 0.2664, 0.7797], ["O", 0.7367, 0.1455, 0.3554], ["La", 0.9443, 0.0051, 0.8965], ["La", 0.8142, 0.1867, 0.1616], ["O", 0.8927, 0.4115, 0.4595], ["P", 0.9771, 0.5584, 0.7066], ["La", 0.6197, 0.447, 0.7688], ["O", 0.276, 0.6914, 0.0192], ["O", 0.7071, 0.5592, 0.359], ["La", 0.9018, 0.3066, 0.6295], ["P", 0.7334, 0.2466, 0.9044], ["O", 0.452, 0.4608, 0.235], ["O", 0.4123, 0.5632, 0.5169], ["O", 0.9163, 0.7146, 0.1439], ["O", 0.435, 0.0873, 0.7837], ["La", 0.4208, 0.359, 0.5686], ["P", 0.9498, 0.7836, 0.2494], ["O", 0.3628, 0.003, 0.4074], ["O", 0.3321, 0.9806, 0.1701], ["O", 0.7551, 0.8924, 0.7267], ["La", 0.5601, 0.0332, 0.4111], ["La", 0.2136, 0.5611, 0.4521], ["La", 0.2643, 0.533, 0.1333], ["O", 0.9773, 0.13, 0.0368], ["O", 0.1125, 0.9369, 0.99], ["P", 0.1253, 0.1665, 0.7659], ["O", 0.306, 0.6574, 0.3033], ["La", 0.8288, 0.6118, 0.4897], ["La", 0.5114, 0.6316, 0.3383], ["O", 0.0037, 0.2172, 0.7919], ["La", 0.3831, 0.2908, 0.9281], ["O", 0.8969, 0.8251, 0.9312], ["La", 0.117, 0.0541, 0.1529], ["La", 0.2216, 0.1158, 0.4949], ["O", 0.4354, 0.3661, 0.7587], ["La", 0.3639, 0.2842, 0.2703], ["La", 0.6873, 0.3443, 0.393], ["O", 0.424, 0.1697, 0.107], ["La", 0.6622, 0.8332, 0.1621], ["La", 0.2725, 0.9461, 0.8674], ["La", 0.0513, 0.2999, 0.3506], ["O", 0.4349, 0.4777, 0.9905], ["O", 0.2343, 0.3343, 0.0679], ["O", 0.1958, 0.1791, 0.8745], ["O", 0.8246, 0.3122, 0.9744], ["La", 0.4526, 0.7384, 0.6379], ["O", 0.1104, 0.4893, 0.2925], ["O", 0.5561, 0.8334, 0.3289], ["La", 0.5923, 0.967, 0.8458], ["O", 0.6373, 0.8228, 0.9595], ["O", 0.9619, 0.1093, 0.2662], ["O", 0.0662, 0.8543, 0.2306], ["O", 0.43, 0.1441, 0.584], ["La", 0.6113, 0.4682, 0.092], ["O", 0.196, 0.1665, 0.3033], ["O", 0.3006, 0.9798, 0.6537], ["O", 0.5696, 0.6649, 0.1412], ["O", 0.4488, 0.9924, 0.9945], ["O", 0.8867, 0.8276, 0.5692], ["O", 0.6319, 0.3945, 0.5792], ["O", 0.0598, 0.5264, 0.0525], ["P", 0.7598, 0.8627, 0.6008], ["O", 0.0314, 0.6233, 0.6055], ["O", 0.1659, 0.7977, 0.7974], ["O", 0.2514, 0.3534, 0.4458], ["O", 0.4997, 0.2506, 0.3966], ["O", 0.2578, 0.7546, 0.5225]]}, "run_times": ["r²SCAN and HSE06 on the channel's crystal in our DFT code (8 atoms): 8 s on 16 vCPUs (Intel Xeon).", "melt, quench and vibrations of the glass with PET-MAD, 6 runs (97 atoms): 1,382 to 1,600 s each on 4 vCPUs (Intel Xeon).", "r²SCAN relaxation of the glass in our DFT code, 6 runs (97 atoms): 330 to 1,304 s each on 16 vCPUs (Intel Xeon).", "levels of the glass in our DFT code, once with HSE06 and twice with dielectric-dependent PBE0, 6 runs (97 atoms): 269 to 542 s each on 16 vCPUs (AMD EPYC, Intel Xeon).", "melt and quench of the insulator on the channel with PET-MAD, 10 runs (272 atoms): 745 to 1,387 s each on 16 vCPUs (AMD EPYC, Intel Xeon).", "r²SCAN relaxation of the stack in our DFT code, 10 runs (368 atoms): 270 to 1,021 s each on 16 vCPUs (AMD EPYC, Intel Xeon)."]}